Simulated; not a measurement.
{"formula": "BaZnAsF", "space_group": "P4/nmm", "property": "point defect", "of": {"defect": "Pm on Ba's site"}, "method": {"name": "HSE06 supercell at one k-point, with the atoms held where r²SCAN left them after a search in PBEsol, and corrected for its size, with the 4f electrons of Pm held in the core, as many as Pm³⁺ has", "program": "VASP 6.6.1, with our DFT code for the band gap and the permittivities, and pydefect 0.10.1 for the correction", "known_error": "This sort of defect wasn't checked systematically, but donors' levels deeper than 0.1 eV were 0.3 eV from measured ones on average, and anion vacancies' 0.5 eV; any level at which the 4f shell of Pm gains or loses an electron is missing, and so is any charge that needs one."}, "notes": ["Charges from +1 to −1 were calculated, in a supercell of 48 atoms whose images lie 9.5 Å apart. There, at one mean-value k-point, away from Γ, VASP relaxed eight defect structures with PBEsol, and then, with r²SCAN, the best at each charge that the defect held. A relaxation stops, often at its first step in the second functional, once it is predicted to gain under 4 meV more in the first or 8 meV in the second, and that gain is counted. One that runs out of steps may have up to 50 meV left. The size correction (after Kumagai and Oba) uses a static permittivity of 13.5 to 17.8 by axis.", "Only the nearest neighbours are listed, so longer bonds may be left out.", "A shallow level's depth isn't the hybrid's own, since the model takes its mass and permittivity from the study in r²SCAN."], "caution": "Some of these results are doubtful; see the notes after them.", "structure": {"origin_choice": 2, "cell": {"a": 4.234, "c": 9.566}, "sites": [["Ba", "2c", 0.25, 0.25, 0.3366], ["Zn", "2a", 0.75, 0.25, 0], ["As", "2c", 0.25, 0.25, 0.8455], ["F", "2b", 0.75, 0.25, 0.5]], "relaxed_in": "r²SCAN", "starting_structure": "a calculated one from the Materials Project"}, "values": {"host_band_gap_eV": 1.01, "stable_charges": [1, 0], "transition_levels": [{"charges": "+1/0", "above_valence_band_eV": 0.99, "below_conduction_band_eV": 0.01, "kind": "shallow donor"}]}, "ground_state": {"method": "r²SCAN", "program": "our DFT code", "energy_above_hull_meV_per_atom": 0, "magnetic_order": "none"}, "notes_on_the_results": {"notes": ["VASP then ran HSE06 on two of the defect's structures and on the perfect cell, with the atoms held. Those are the states that were stable in r²SCAN or might become so, and the hybrid hasn't tested any other charge. The valence-band top is the perfect cell's highest level, moved by r²SCAN's step from its k-point to the true top, and the gap of 1.0 eV is HSE06's by our DFT code.", "As the Fermi level rises through the gap, the defect's charge goes from +1 to 0. (+1/0) is shallow: no deeper state of its electron was found, and a hydrogen-like model with a calculated band mass of 0.23 free-electron masses binds it by roughly 0.012 eV. No negative state was found to be stable in the gap.", "Counting from the valence-band top, the study from r²SCAN's energies, in the same gap, has (+1/0) shallow, about 0.012 eV from the conduction-band bottom by a hydrogen-like model.", "At a charge of +1, it has 4 F at 2.32 Å and 4 As at 3.40 Å, where Ba had 4 F at 2.63 Å and 4 As at 3.46 Å.", "In HSE06 some of the charge is in a band at a charge of 0, so that state is left out.", "The 4f electrons of Pm are held in the core, so any band edge, level or trapping that they would bring is left out. At a charge of −1 the extra electrons spread widely from each of the search's usual starting structures that settled in PBEsol, whose conduction band lies too low. So three distorted starting structures were relaxed again at a k-point where that band lies 0.74 eV higher. The lowest structure that kept those electrons localised gave no such state back at the usual k-point, with its atoms held. A DX centre isn't ruled out.", "These further numbers aren't settled. A state at a charge of 0 isn't counted, since some of the charge is in a band. If it is counted, then by HSE06's own states, at +1 and 0, (+1/0) lies 0.61 eV inside the conduction band. The energy of so spread an electron depends on the cell. At its one k-point, the perfect crystal's lowest empty level lies 0.90 eV above the conduction-band bottom, and the electron gains up to 0.13 eV by exchange with itself.", "The remaining notes are on the crystal's structure and ground state.", "At its size, the gap in r²SCAN is typically 20 to 40% too narrow, by our tests, and can be under half the real one."]}, "run_times": {"this_property": ["Our DFT code, r²SCAN single point (8 atoms, 64 k-points): 8 s on 4 vCPUs (AMD EPYC).", "Our DFT code, HSE06 single point (8 atoms, 147 k-points): 38 s on 16 vCPUs (AMD EPYC).", "Our DFT code, r²SCAN single point with band energies (8 atoms, 147 k-points, bands at 4 k-points): 7 s on 4 vCPUs (AMD EPYC).", "Our DFT code, r²SCAN DFPT Γ-point phonons, permittivity and Born charges with their ground state (8 atoms, 256 k-points, further k-points of its own for the field's response): 78 s on 16 vCPUs (AMD EPYC).", "pydefect, finite-size charge corrections, 9 runs: 2 s each on 4 vCPUs (AMD EPYC), summing to 18 s.", "Its runs, timed or not, include those on the perfect crystal, and the semilocal search for the defect's structures."]}}